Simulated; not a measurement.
{"formula": "Ca2MgCu4Si3", "space_group": "P-4m2", "property": "Bader charges", "method": {"name": "r²SCAN, with Bader's analysis of the density", "program": "our DFT code", "known_error": "In our tests on over 100 crystals, our DFT code's and VASP's mean charges of an element differed by 0.01 e in the median, and by about 0.3 e at most, in perchlorates, where our DFT code's match a calculation with all the electrons."}, "notes": ["Sites are numbered by element in the order of the structure's list, and are given only where an element's atoms differ by 0.05 e or more.", "A Bader charge is not an oxidation state: in a salt it's usually smaller, and in an alloy it also counts how the atoms share the space.", "Our own script averages the atoms' charges, and gives any maximum of the density on a bond between two like atoms of a non-metal or metalloid to those atoms.", "Electrons between the atoms, as in an electride, count as an atom's unless the density has a maximum there."], "values": {"mean_charges_e": {"Ca": 1.39, "Mg": 1.51, "Cu": -0.65, "Si": -0.56}, "charges_of_unlike_sites_e": {"Cu1": -0.33, "Cu2": -0.31, "Cu3": -0.98, "Si1": -0.91, "Si2": -0.39}, "mean_basin_volumes_Å3": {"Ca": 13.4, "Mg": 6.4, "Cu": 18.1, "Si": 20.9}}, "structure": {"cell": {"a": 4.101, "c": 10.005}, "sites": [["Ca", "2g", 0, 0.5, 0.2644], ["Mg", "1a", 0, 0, 0], ["Cu", "1c", 0.5, 0.5, 0.5], ["Cu", "1d", 0, 0, 0.5], ["Cu", "2g", 0, 0.5, 0.857], ["Si", "1b", 0.5, 0.5, 0], ["Si", "2g", 0, 0.5, 0.6253]], "relaxed_in": "r²SCAN", "starting_structure": "a calculated one from the Alexandria database"}, "ground_state": {"method": "r²SCAN", "program": "our DFT code", "energy_above_hull_meV_per_atom": 45, "magnetic_order": "none"}, "run_times": {"this_property": ["Our DFT code, r²SCAN single point with Bader charges (10 atoms, 576 k-points): 45 s on 4 vCPUs (AMD EPYC)."]}}